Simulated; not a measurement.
{"formula": "Sc5TiC4", "space_group": "C2/m", "property": "orbital make-up of the electronic states", "method": {"name": "r²SCAN, with Löwdin's projections of the states", "program": "our DFT code", "known_error": "In our tests on 61 crystals, our DFT code and VASP agreed within 0.05 eV on a centre and 1 point on a share nine times in ten, but another choice of orbitals often changes a share by 10 to 60% of itself, and typically moves a centre by 0.1 eV, or by 0.3 for an early metal's d and 0.7 for a metal's p."}, "notes": ["Our DFT code projects the states on free atoms' orbitals, made orthogonal by Löwdin's method, and our own script averages over energy, so counts and shares are approximate.", "A shell's centre is the mean energy of the middle 80% of its filled states, over all its element's atoms, and its marks are the means around their 10% and 90% points. Its count includes its share of the bonds, so a formally empty shell has one too.", "Energies are from the Fermi level, and states are counted down to −17 eV. A shell may have gaps between its marks, so its centre is a mean and needn't be a level. Weight in a distant band can pull a mark far out, and the centre too.", "Densities of states are of both spins, and are converged to about 5%, except beside narrow peaks and in dips. Those at the Fermi level are averaged over about 0.1 eV, so beside a steep edge they take in its tail.", "The rest of the states lies in shells that aren't named, such as most elements' outer s, or in no orbital, as between the atoms. Most metals' empty p shells aren't projected on, so their neighbours' counts and shares take in part of that weight.", "The d shell of Sc is wide enough to take in part of the neighbours' states, so its weight in the filled states and at the Fermi level can be too high.", "The remaining notes are on the crystal's structure and ground state.", "r²SCAN can give a metal moments that are too large, or that the real one lacks, and can choose the wrong order."], "values": {"filled_shells": {"Sc 3d": {"electrons_per_atom": 1.7, "centre_eV": null, "lower_mark_eV": null, "upper_mark_eV": -0.5}, "Ti 3d": {"electrons_per_atom": 2.6, "centre_eV": null, "lower_mark_eV": null, "upper_mark_eV": -0.7}, "C 2p": {"electrons_per_atom": 3.5, "centre_eV": -2.14, "lower_mark_eV": -3.6, "upper_mark_eV": -1.0}}, "states_at_the_fermi_level_per_eV_per_atom": 0.2, "mean_states_per_eV_per_atom_in_ranges_from_the_fermi_level": {"−1.5 to 0 eV": 0.55, "−0.3 to 0 eV": 0.22, "0 to 0.3 eV": 0.28, "0 to 1.5 eV": 0.46}, "shares_at_the_fermi_level_percent": {"Sc 3d": 54, "Ti 3d": 17, "C 2p": 15, "the rest": 14}, "states_at_the_fermi_level_per_eV_per_atom_of_its_element": {"Sc 3d": 0.22, "Ti 3d": 0.35, "C 2p": 0.074}}, "structure": {"cell": {"a": 14.24, "b": 3.271, "c": 6.566, "beta": 102.77}, "sites": [["Sc", "2a", 0, 0, 0], ["Sc", "4i", 0.3339, 0, 0.6458], ["Sc", "4i", 0.3429, 0, 0.1927], ["Ti", "2c", 0, 0, 0.5], ["C", "4i", 0.1636, 0, 0.5845], ["C", "4i", 0.4984, 0, 0.7457]], "relaxed_in": "r²SCAN", "starting_structure": "a calculated one from the Alexandria database"}, "ground_state": {"method": "r²SCAN", "program": "our DFT code", "energy_above_hull_meV_per_atom": 61, "magnetic_order": "ferromagnetic", "kind_of_order_is_decided_in_this_method": false}, "notes_on_the_results": {"notes": ["Part of Sc 3d lies far down, among the s bands, which pull its lower mark down to −7.1 eV, and can pull its centre too, which comes out at −2.06 eV, so neither is given as a value.", "Part of Ti 3d lies far down, among the s bands, which pull its lower mark down to −6.7 eV, and can pull its centre too, which comes out at −2.21 eV, so neither is given as a value.", "Within 1.5 eV of the Fermi level the density of states, per eV and atom and averaged over about 0.1 eV, is highest (1.16) at the lower end of that range. Within 1.5 eV of the Fermi level it is lowest (0.20) at +0.05 eV."]}, "run_times": {"this_property": ["Our DFT code, r²SCAN single point with density of states (10 atoms, 726 k-points, 4,410-point k-mesh for the density of states, spin-polarised): 2.2 min on 16 vCPUs (AMD EPYC)."]}}